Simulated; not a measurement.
{"formula": "Ba2Ag5Ga3", "space_group": "P-4m2", "property": "electric field gradients and quadrupole couplings", "method": {"name": "r²SCAN", "program": "dft", "known_error": "In our tests on 74 crystals, 83 quadrupole couplings of various elements lay typically 10% from the measured ones, and within 25% four times in five, though small ones can be far off."}, "notes": ["The gradients are for atoms at rest. Vzz is the tensor's principal value of largest size. A coupling is the size of eQVzz/h, for the isotope's tabulated quadrupole moment Q (Stone, IAEA, INDC(NDS)-0833, 2021). A site's number counts its element's sites in the structure's order."], "caution": "Some of these results are doubtful; see the notes after them.", "values": {"sites": {"Ba": {"Vzz_1e21_V_per_m2": -1.99, "asymmetry": 0.04, "isotope": "137Ba", "quadrupole_coupling_size_MHz": 11.4, "highest_NQR_line_MHz": 5.68}, "Ag1": {"Vzz_1e21_V_per_m2": 5.87, "asymmetry": 0.0}, "Ag2": {"Vzz_1e21_V_per_m2": 5.13, "asymmetry": 0.0}, "Ag3": {"Vzz_1e21_V_per_m2": -1.52, "asymmetry": 0.0}, "Ag4": {"Vzz_1e21_V_per_m2": -9.49, "asymmetry": 0.07}, "Ga1": {"Vzz_1e21_V_per_m2": -3.32, "asymmetry": 0.0, "Vzz_axis": "along c", "isotope": "69Ga", "quadrupole_coupling_size_MHz": 13.7, "highest_NQR_line_MHz": 6.86}, "Ga2": {"Vzz_1e21_V_per_m2": 0.98, "asymmetry": 0.01, "Vzz_axis": "at right angles to c", "isotope": "69Ga", "quadrupole_coupling_size_MHz": 4.07, "highest_NQR_line_MHz": 2.03}}}, "structure": {"cell": {"a": 4.566, "c": 11.342}, "sites": [["Ba", "2g", 0, 0.5, 0.2532], ["Ag", "1a", 0, 0, 0], ["Ag", "1b", 0.5, 0.5, 0], ["Ag", "1c", 0.5, 0.5, 0.5], ["Ag", "2g", 0, 0.5, 0.8572], ["Ga", "1d", 0, 0, 0.5], ["Ga", "2g", 0, 0.5, 0.6231]], "relaxed_in": "r²SCAN", "starting_structure": "a calculated one from the Alexandria database"}, "ground_state": {"method": "r²SCAN", "program": "dft", "energy_above_hull_meV_per_atom": 24, "magnetic_order": "none"}, "notes_on_the_results": {"notes": ["By Löwdin's projections, Ga1's p orbital along the axis of Vzz holds 0.75 electrons, and the two across it 0.71 each on average; Ga2's p orbital along the axis of Vzz holds 0.80 electrons, and the two across it 0.77 each on average. These counts move charge from anions to cations, so they compare only between sites with like neighbours, and to about 0.03 electron. In our tests an imbalance of under 0.2 electron followed the gradient poorly.", "At Ba, Ag1, Ag2, Ag3 and Ag4, a coarser mesh of k-points may change the gradient by up to a quarter, or by 0.04 × 10²¹ V/m² where it is small."]}, "run_times": {"this_property": ["r²SCAN single point with electric field gradients (10 atoms, 1,620 k-points): 32 s on 16 vCPUs (AMD EPYC).", "r²SCAN single point with electric field gradients (10 atoms, 784 k-points): 55 s on 4 vCPUs (AMD EPYC).", "r²SCAN single point (10 atoms, 384 k-points): 47 s on 4 vCPUs (AMD EPYC).", "Together these used 15 vCPU-minutes."]}}